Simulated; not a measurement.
{"material": "amorphous Ge₁₃Se₄₉Te₃₈", "family": "infrared chalcogenide glasses", "design": {"base": "Se", "second": "Ge", "second_percent": 13, "third": "Te", "third_percent": 38, "fourth": null, "fourth_percent": 0}, "nominal_atomic_percent": {"Ge": 13.0, "Se": 49.0, "Te": 38.0}, "method": "One cell of this glass, which learned potentials quenched from the melt and DFT then relaxed. One cell's values scatter about the glass's. The melts were cooled under a load, which was chosen to bring six trial glasses near their measured densities. So fast a quench leaves more disorder than a real glass has, and the composition may really crystallise or unmix. VASP then calculated the cells in r²SCAN+rVV10 at one k-point, without spin. A cell counts as relaxed if no force is over 0.15 eV/Å. A learned potential proposes how the ions follow a strain or a field, and directions in which it slides are pinned. That can leave one cell's modulus a fifth too high. The moduli are Voigt's averages, an upper bound. Neighbours are counted within 0.4 Å of the sum of their covalent radii but not across four-membered rings, and their means are over the atoms. The mean bond length averages each kind of bond's median. The formation energy is from the elements' crystals and molecules, whose runs had their own cutoff and k-meshes, with no correction. The electrons' responses are plain r²SCAN's. The spectrum is of independent electrons on a finer mesh, with the empty bands raised by HSE06's shift. Tauc's line is fitted where α is 100,000 to 400,000 per cm. The index is at 1550 nm, from that spectrum alone. The index leaves out the defects' absorption, below the Tauc gap or under 0.25 eV in r²SCAN. A nearly gapless cell's index can be a fifth from the others'.", "check_against_measurements": {"summary": "Against measurements on chalcogenide films and glasses, this method's mean error, and its root-mean-square error in a change, were: density 3% low and 4% (32 cases, and 1 with no value); Young's modulus 14% low and 20% (32 cases); index 7% high and 11% (18 cases); dielectric constant κ 4% high and 24% (8 cases, and 2 with no value); Tauc gap 22% low and 29% (27 cases). Over amorphous materials of all sorts, they were 1% high and 2% for 50 bond lengths, and 1% high and 13% for 53 coordination numbers. Between like materials the Tauc gap did no better than predicting no change. There were too few cases to judge dielectric constant κ. No formation energy or thermal conductivity was compared.", "properties": {"density": {"bar": "met", "least_change_taken_as_resolved": "10%"}, "Young's modulus": {"bar": "missed, with an error in a change of 20%, against a bar of 13% and 44% for predicting no change", "least_change_taken_as_resolved": "22%"}, "refractive index": {"bar": "missed, with an error in a change of 11%, against a bar of 3.5% and 22% for predicting no change", "least_change_taken_as_resolved": "13%"}, "mean bond length": {"bar": "missed, with an error in a change of 2.7% among films, against a bar of 2% and 22% for predicting no change", "least_change_taken_as_resolved": "4%"}, "mean coordination number": {"bar": "missed, with an error in a change of 13% (15% among films), against a bar of 10% and 69% for predicting no change", "least_change_taken_as_resolved": "17%"}}, "failed": {"Tauc gap, between like materials": "an error in a change of 29%, against a bar of 9% and 24% for predicting no change"}}, "atoms_in_the_cell": {"Ge": 13, "Se": 49, "Te": 38}, "density_g_per_cm3": 4.858, "youngs_modulus_gpa": 14.819, "mean_coordination": 2.28, "mean_bond_length_angstrom": 2.52, "formation_energy_ev_per_atom": -0.008, "bulk_modulus_gpa": 13.107, "shear_modulus_gpa": 5.649, "failures": [], "structure_from_the_learned_potential": {"cubic_cell_side_angstrom": 14.845, "positions_angstrom": {"Ge": [[7.726, 0.896, 12.518], [13.476, 0.747, 8.314], [0.515, 3.837, 8.933], [9.917, 3.39, 1.588], [6.633, 13.022, 3.144], [13.55, 0.024, 11.307], [5.349, 4.958, 3.503], [9.289, 12.164, 5.485], [11.097, 4.215, 4.902], [12.829, 13.343, 4.935], [7.386, 3.736, 10.493], [9.839, 4.911, 8.252], [0.147, 3.417, 12.545]], "Se": [[12.788, 12.774, 12.246], [8.461, 13.962, 6.809], [7.541, 11.107, 4.234], [12.077, 5.781, 8.227], [12.007, 14.421, 6.871], [0.846, 5.902, 7.754], [14.232, 4.814, 14.365], [4.6, 12.289, 2.151], [11.361, 2.489, 3.275], [14.159, 11.228, 11.067], [6.068, 7.258, 3.733], [12.419, 9.496, 0.386], [0.296, 14.47, 9.58], [13.188, 5.402, 5.235], [10.745, 2.723, 14.295], [10.672, 9.702, 1.931], [6.11, 4.041, 1.371], [14.412, 2.562, 7.151], [11.871, 1.096, 10.036], [6.358, 3.49, 5.078], [1.705, 2.572, 1.523], [6.779, 11.034, 9.184], [6.078, 14.412, 13.67], [2.988, 5.111, 3.843], [3.327, 7.22, 0.504], [8.234, 13.685, 1.503], [14.327, 1.186, 13.224], [10.49, 3.054, 6.885], [0.557, 8.934, 13.337], [8.016, 6.105, 7.485], [8.242, 0.644, 5.077], [9.724, 4.052, 10.451], [0.892, 11.115, 1.661], [3.288, 10.687, 11.045], [6.014, 0.136, 4.345], [13.074, 11.508, 8.953], [10.104, 10.715, 7.123], [2.46, 3.649, 12.39], [2.432, 14.14, 14.678], [6.916, 3.109, 12.732], [0.904, 12.596, 6.541], [10.821, 12.857, 3.792], [6.641, 2.039, 8.991], [7.709, 2.474, 2.071], [3.246, 2.476, 6.991], [13.802, 4.206, 10.678], [14.078, 11.335, 5.395], [0.1, 7.729, 2.659], [11.793, 8.161, 13.396]], "Te": [[9.092, 5.761, 4.264], [4.949, 9.24, 0.373], [13.798, 12.791, 1.314], [2.558, 8.196, 3.297], [5.881, 6.391, 12.837], [2.132, 8.732, 6.055], [4.972, 11.644, 7.456], [6.282, 6.053, 10.106], [2.294, 6.92, 9.627], [12.454, 7.606, 9.969], [8.276, 12.293, 12.551], [13.365, 9.221, 7.915], [5.086, 4.227, 7.13], [8.244, 11.392, 0.374], [2.25, 7.057, 13.012], [2.25, 2.634, 4.107], [3.24, 14.259, 3.184], [11.964, 8.761, 4.024], [5.645, 9.497, 10.944], [4.801, 13.255, 11.721], [8.531, 7.245, 13.292], [14.234, 14.702, 3.196], [8.139, 0.204, 10.073], [2.852, 2.985, 9.725], [9.842, 8.495, 5.712], [1.547, 9.632, 9.368], [2.413, 14.531, 12.18], [2.823, 12.081, 4.958], [4.766, 8.992, 6.688], [10.042, 0.339, 13.66], [1.902, 10.963, 14.134], [10.2, 10.674, 11.424], [3.745, 1.381, 0.591], [14.259, 5.293, 2.902], [10.209, 5.964, 1.694], [11.9, 5.501, 13.587], [7.065, 7.8, 1.389], [8.622, 8.469, 10.749]]}}, "structure_relaxed_by_dft": {"cubic_cell_side_angstrom": 14.892, "positions_angstrom": {"Ge": [[7.85, 0.947, 12.528], [13.56, 0.726, 8.342], [0.613, 3.8, 8.975], [9.995, 3.327, 1.61], [6.509, 13.174, 3.123], [13.721, 14.89, 11.353], [5.396, 4.986, 3.503], [9.268, 12.328, 5.41], [11.123, 4.286, 4.936], [12.793, 13.389, 4.976], [7.533, 3.836, 10.539], [9.943, 4.971, 8.299], [0.229, 3.449, 12.581]], "Se": [[12.964, 12.814, 12.342], [8.43, 14.122, 6.718], [7.523, 11.273, 4.151], [12.183, 5.845, 8.256], [12.009, 14.475, 6.944], [0.95, 5.912, 7.894], [14.221, 4.69, 14.466], [4.524, 12.212, 2.222], [11.423, 2.519, 3.369], [14.276, 11.263, 11.119], [6.069, 7.32, 3.752], [12.771, 9.141, 0.289], [0.371, 14.488, 9.575], [13.203, 5.517, 5.267], [11.101, 2.379, 14.576], [11.136, 9.973, 1.759], [6.168, 4.111, 1.356], [14.469, 2.579, 7.195], [12.007, 1.067, 10.124], [6.386, 3.611, 5.17], [1.695, 2.351, 1.534], [6.817, 10.93, 9.176], [6.139, 14.423, 13.512], [3.017, 5.086, 3.764], [3.259, 7.26, 0.636], [8.037, 13.9, 1.428], [14.537, 1.191, 13.248], [10.488, 3.109, 6.898], [0.55, 9.007, 13.344], [8.082, 6.166, 7.613], [8.111, 0.699, 4.943], [9.879, 4.134, 10.503], [0.644, 11.163, 1.715], [3.267, 10.706, 11.011], [5.832, 0.197, 4.344], [13.057, 11.548, 9.053], [10.106, 10.839, 7.004], [2.533, 3.814, 12.458], [2.577, 14.088, 14.571], [7.109, 3.177, 12.795], [0.751, 12.587, 6.624], [10.809, 13.013, 3.729], [6.758, 2.153, 9.019], [7.733, 2.492, 2.027], [3.348, 2.297, 7.099], [13.908, 4.174, 10.701], [13.972, 11.322, 5.429], [0.051, 7.794, 2.647], [11.86, 7.908, 13.38]], "Te": [[9.128, 5.795, 4.186], [4.871, 9.249, 0.384], [13.854, 13.085, 1.322], [2.467, 8.37, 3.293], [5.658, 6.503, 12.838], [1.994, 8.863, 6.099], [5.083, 11.486, 7.421], [6.444, 6.173, 10.093], [2.232, 6.86, 9.974], [12.363, 7.679, 10.002], [8.283, 12.271, 12.601], [13.252, 9.294, 7.924], [4.98, 4.259, 7.163], [8.167, 11.542, 0.423], [2.088, 6.886, 13.156], [2.332, 2.639, 4.017], [3.022, 14.11, 3.107], [11.986, 8.843, 3.951], [5.544, 9.559, 11.032], [4.884, 13.533, 11.454], [8.278, 7.268, 13.426], [14.341, 14.779, 3.397], [8.306, 0.357, 10.07], [2.955, 2.883, 9.723], [9.802, 8.642, 5.584], [1.556, 9.495, 9.386], [2.492, 14.729, 12.111], [2.689, 12.09, 5.072], [4.663, 8.838, 6.629], [10.068, 0.167, 13.748], [1.863, 10.957, 14.332], [10.312, 10.6, 11.755], [3.795, 1.265, 0.542], [14.31, 5.337, 2.963], [10.301, 5.924, 1.623], [11.895, 5.3, 13.663], [7.122, 8.001, 1.461], [8.737, 8.42, 10.895]]}}, "run_times": ["melt and quench on a learned NEP in LAMMPS, and an anneal on PET-MAD-S 1.6, 6 runs (100 atoms): 758 to 1,126 s each on 4 vCPUs (AMD EPYC, Intel Xeon).", "r²SCAN+rVV10 relaxation in VASP, 6 runs (100 atoms): 1,213 to 1,993 s each on 16 vCPUs (AMD EPYC).", "r²SCAN response to a field in VASP, with no result, 3 runs: 110 to 241 s each on 16 vCPUs (AMD EPYC).", "r²SCAN+rVV10 elastic constants in VASP, 6 runs (100 atoms): 1,121 to 2,832 s each on 16 vCPUs (AMD EPYC, Intel Xeon).", "HSE06 levels in VASP, 4 runs (100 atoms): 208 to 299 s each on 16 vCPUs (AMD EPYC, Intel Xeon).", "r²SCAN optical spectrum in VASP, 4 runs (100 atoms): 429 to 1,110 s each on 16 vCPUs (AMD EPYC).", "r²SCAN response to a field in VASP (100 atoms): 2,873 s on 16 vCPUs (Intel Xeon).", "r²SCAN+rVV10 force constants in VASP (100 atoms): 1,300 s on 16 vCPUs (AMD EPYC)."]}